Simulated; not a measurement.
{"formula": "Hf6ZnGa", "space_group": "P4/mmm", "property": "electric field gradients and quadrupole couplings", "method": {"name": "r²SCAN", "program": "dft", "known_error": "In our tests on 74 crystals, 83 quadrupole couplings of various elements lay typically 10% from the measured ones, and within 25% four times in five, though small ones can be far off."}, "notes": ["The gradients are for atoms at rest. Vzz is the tensor's principal value of largest size. A coupling is the size of eQVzz/h, for the isotope's tabulated quadrupole moment Q (Stone, IAEA, INDC(NDS)-0833, 2021). A site's number counts its element's sites in the structure's order.", "Spin–orbit coupling is left out, which can move the gradients at and beside Hf. In our tests it moved some heavy elements' by next to nothing, and Bi's in Bi₂Se₃ by over half."], "caution": "Some of these results are doubtful; see the notes after them.", "values": {"sites": {"Hf1": {"Vzz_1e21_V_per_m2": -1.06, "asymmetry": 0.0, "isotope": "177Hf", "quadrupole_coupling_size_MHz": 86.3, "highest_NQR_line_MHz": 18.5}, "Hf2": {"Vzz_1e21_V_per_m2": -8.81, "asymmetry": 0.0, "isotope": "177Hf", "quadrupole_coupling_size_MHz": 718, "highest_NQR_line_MHz": 154}, "Hf3": {"Vzz_1e21_V_per_m2": -5.03, "asymmetry": 0.06, "isotope": "177Hf", "quadrupole_coupling_size_MHz": 410, "highest_NQR_line_MHz": 87.8}, "Zn": {"Vzz_1e21_V_per_m2": 0.09, "asymmetry": 0.0, "isotope": "67Zn", "quadrupole_coupling_size_MHz": 0.252, "highest_NQR_line_MHz": 0.075}, "Ga": {"Vzz_1e21_V_per_m2": 0.06, "asymmetry": 0.0, "Vzz_axis": "along c", "isotope": "69Ga", "quadrupole_coupling_size_MHz": 0.264, "highest_NQR_line_MHz": 0.132}}}, "structure": {"cell": {"a": 4.291, "c": 8.573}, "sites": [["Hf", "1a", 0, 0, 0], ["Hf", "1b", 0, 0, 0.5], ["Hf", "4i", 0, 0.5, 0.2501], ["Zn", "1c", 0.5, 0.5, 0], ["Ga", "1d", 0.5, 0.5, 0.5]], "relaxed_in": "r²SCAN", "starting_structure": "a guess, made by putting other elements into a known structure and scaling its cell"}, "ground_state": {"method": "r²SCAN", "program": "dft", "energy_above_hull_meV_per_atom": 84, "magnetic_order": "none"}, "notes_on_the_results": {"notes": ["By Löwdin's projections, Ga's p orbital along the axis of Vzz holds 0.91 electrons, and the two across it 0.89 each on average. These counts move charge from anions to cations, so they compare only between sites with like neighbours, and to about 0.03 electron. In our tests an imbalance of under 0.2 electron followed the gradient poorly.", "At Hf1, Hf2, Hf3 and Zn, a coarser mesh of k-points may change the gradient by up to a quarter, or by 0.04 × 10²¹ V/m² where it is small."]}, "run_times": {"this_property": ["r²SCAN single point with electric field gradients (8 atoms, 2,560 k-points): 38 s on 16 vCPUs (Intel Xeon).", "r²SCAN single point with electric field gradients (8 atoms, 1,210 k-points): 69 s on 4 vCPUs (Intel Xeon).", "r²SCAN single point (8 atoms, 512 k-points): 55 s on 4 vCPUs (Intel Xeon).", "Together these used 18 vCPU-minutes."]}}